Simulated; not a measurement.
{"formula": "FePt2Ag", "space_group": "R-3m", "property": "magnetic ground state among collinear orders", "method": {"name": "r²SCAN", "program": "dft", "known_error": "On metals of V to Ni other than oxides and halides in our tests, it told rightly whether a magnet has a net moment or is an antiferromagnet in 82 of 96, made strong magnets' net moments 14% too large on average, and gave moments to 13 of 22 that have no magnetic order. Its competing phases and elements may have used any of our builds. Put on one zero, their energies agreed within 0.13 meV per atom in nine of ten, but about one magnetic run in fifty ended in another state."}, "notes": ["The moments are spins alone, and a site's is that within a sphere whose radius is about 0.4 of its atom's shortest bond.", "The values with spin–orbit coupling rest on a further run, with no atom moved and the spins started along c. All the others leave it out.", "Moments that are too large can reverse the polarisation's sign, as they do in iron.", "r²SCAN puts the magnetic metals Cr, Fe and Co too low in energy beside many of their compounds, so one that has been made can seem unstable, most of all where that element is among its competing phases.", "In our tests r²SCAN made most magnetic metals' net moments too large, a few by over half. A weak moment can be several times too large, and even a large one may not be real."], "caution": "Some of these results are doubtful; see the notes after them.", "values": {"magnetic_order": "ferromagnetic", "kind_of_order_is_decided_in_this_method": false, "net_moment_μB_per_formula_unit": 3.76, "magnetisation_T": 0.73, "site_moments_μB": {"Fe": 3.27, "Pt": 0.29}, "spin_polarisation_at_fermi_level_percent": -39, "with_spin_orbit": {"sizes_of_spin_moments_μB": {"Fe": 3.25, "Pt": 0.26}, "net_spin_moment_μB_per_formula_unit": 3.66}, "without_it_on_the_same_k_points": {"sizes_of_spin_moments_μB": {"Fe": 3.27, "Pt": 0.27}, "net_spin_moment_μB_per_formula_unit": 3.7}, "list_of_orders": [{"order": "parallel spins", "energy_meV_per_magnetic_atom": 0}, {"order": "spins opposed in none of the Fe–Fe pairs at 2.78 Å and all at 9.17 Å", "energy_meV_per_magnetic_atom": 2.3}, {"order": "spins opposed in 1/3 of the Fe–Fe pairs at 2.78 Å and 1/6 at 9.17 Å", "energy_meV_per_magnetic_atom": 118}, {"order": "spins opposed in 1/3 of the Fe–Fe pairs at 2.78 Å and 5/6 at 9.17 Å", "energy_meV_per_magnetic_atom": 121}]}, "structure": {"cell": {"a": 2.774, "c": 27.15}, "sites": [["Fe", "3a", 0, 0, 0], ["Pt", "6c", 0, 0, 0.2566], ["Ag", "3b", 0, 0, 0.5]], "relaxed_in": "r²SCAN", "starting_structure": "a calculated one from the Alexandria database"}, "ground_state": {"method": "r²SCAN", "program": "dft", "energy_above_hull_meV_per_atom": 62}, "notes_on_the_results": {"notes": ["By their coarse meshes of k-points, the list's energies can be several meV off.", "The polarisation is averaged over about 0.1 eV, and is negative since it favours the minority spin.", "The magnetic order is undecided, since the lowest states are too close to rank with confidence. One of them has opposed spins and no net moment, and the values are for another.", "This is the lowest state found from nine collinear starts. The list's distances and energies, per Fe, are from rougher runs with fewer k-points, on the structure relaxed from parallel spins. With the two compared states relaxed and with the full k-points, the best other state lies 2.2 meV per Fe higher. The list leaves out further states, from +224 up."]}}